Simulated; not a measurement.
{"material": "Cu(111) on TiC(001) (rock salt structure)", "family": "metal films on conducting carbides and nitrides", "design": {"metal": "Cu(111)", "substrate": "TiC(001)"}, "interface": "Cu(111) on TiC(001) (rock salt structure)", "metal_structure": "fcc", "model": "A clean film on a clean face, at 0 K. It is strained to a common cell with at least six of its atoms to a layer, and never to a smaller one or a multiple of that, even where the two lattices match, so it usually meets the face at many different sites. The work of adhesion is the work to part them, or twice the metal's surface energy if that is less. The contact angle follows from it by the Young–Dupré equation.", "method": "r²SCAN+rVV10 with PAW at 450 eV, in the DFT code. The learned potential PET-MAD searched for the face's reconstruction and the film's placing, and DFT relaxed the lowest that it found, with the ceramic's lower half held and the film's outer layers rigid. There is no dipole correction. Each material's crystal and surface energy, and an insulator's band edges, were calculated once beforehand, and aren't among this design's timed runs.", "check_against_measurements": {"summary": "The work of adhesion was compared with published wetting, mostly read at second hand (Samsonov 1980, Xiao 1996, Nicholas 1998, Frage 2002, and others). Nearly all is of liquid drops, whose works were divided by 0.78, the median ratio of the liquids' measured tensions to the calculated surface energies. Only six pairs on these crystals were scored, too few for a verdict. Changes between Ag, Cu, Co and Ni on TiN were 0.89 J/m² off, against 1.68 for predicting none. The one change of substrate was 2.7 J/m² off, against a single doubtful angle for Co on ZrN, so the least change is supported only for a change of metal. On TiN and TiC, Ag, Cu, Co and Sn came out 0.5 to 1.2 J/m² too high. Pairs that reacted in the laboratory or were disputed were left out, though some are allowed here, such as Co on TiC. The angle was not scored, and the height is unchecked. Those six are all on the rock salt structure. Two that were found later, Cu on Mo₂C and Ag on Ti₂SnC, were missed by 0.1 and 0.2 J/m². The second was calculated to wet fully, so its value is just twice silver's surface energy. The other structures are unchecked, as are films of Sb, Bi and compounds.", "properties": {"work of adhesion": {"bar": "missed, with an error in a change of 1.30 J/m² where at most 0.45 was allowed, on 4 independent changes where 8 were needed", "least_change_taken_as_resolved": "1.5 J/m²"}}}, "work_of_adhesion_J_per_m2": 2.5, "work_to_part_J_per_m2": 2.5, "work_to_part_before_sides_relax_J_per_m2": 2.86, "work_to_part_by_PET_MAD_J_per_m2": 2.13, "given_back_as_sides_relax_J_per_m2": {"film": 0.32, "ceramic": 0.04}, "contact_angle_degrees": 69, "metal_surface_energy_J_per_m2": 1.85, "ceramic_surface_energy_mean_of_both_faces_J_per_m2": 2.1, "first_layer_above_highest_ceramic_atom_angstrom": 2.07, "first_layer_to_nearest_ceramic_atom": {"Cu–C": {"least_angstrom": 1.99, "mean_angstrom": 2.44, "film_atoms": 14, "film_atoms_near_the_least": 8, "near_means_within_angstrom": 0.35}, "Cu–Ti": {"least_angstrom": 2.57, "mean_angstrom": 2.66, "film_atoms": 14, "film_atoms_near_the_least": 14, "near_means_within_angstrom": 0.35}}, "in_the_top_angstrom_of_a_cell_of_the_bare_face": "1 C and 1 Ti", "area_angstrom2": 74.7, "film_principal_strains": [-0.0092, -0.0194], "angle_as_laid_between_film_shortest_in_plane_bond_and_face_shortest_repeat_degrees": 15.3, "k_mesh": [6, 2, 1], "structure_relaxed_by_PET_MAD": {"cell_angstrom": [[3.055, 3.055, 0.0], [-12.221, 12.221, 0.0], [0.0, 0.0, 26.016]], "elements": ["C", "C", "C", "C", "C", "C", "C", "C", "Ti", "Ti", "Ti", "Ti", "Ti", "Ti", "Ti", "Ti", "C", "C", "C", "C", "C", "C", "C", "C", "Ti", "Ti", "Ti", "Ti", "Ti", "Ti", "Ti", "Ti", "C", "C", "C", "C", "C", "C", "C", "C", "Ti", "Ti", "Ti", "Ti", "Ti", "Ti", "Ti", "Ti", "C", "C", "C", "C", "C", "C", "C", "C", "Ti", "Ti", "Ti", "Ti", "Ti", "Ti", "Ti", "Ti", "Cu", "Cu", "Cu", "Cu", "Cu", "Cu", "Cu", "Cu", "Cu", "Cu", "Cu", "Cu", "Cu", "Cu", "Cu", "Cu", "Cu", "Cu", "Cu", "Cu", "Cu", "Cu", "Cu", "Cu", "Cu", "Cu", "Cu", "Cu", "Cu", "Cu", "Cu", "Cu", "Cu", "Cu", "Cu", "Cu", "Cu", "Cu", "Cu", "Cu", "Cu", "Cu", "Cu", "Cu", "Cu", "Cu", "Cu", "Cu", "Cu", "Cu", "Cu", "Cu", "Cu", "Cu", "Cu", "Cu"], "positions_angstrom": [[-7.638, 10.692, 5.5], [-7.638, 13.748, 5.5], [-4.583, 7.637, 5.5], [-4.583, 10.692, 5.5], [-1.527, 4.582, 5.5], [-1.527, 7.637, 5.5], [-10.693, 13.748, 5.5], [1.528, 4.582, 5.5], [-9.166, 9.166, 5.599], [-9.166, 12.221, 5.599], [-6.11, 6.11, 5.599], [-6.11, 9.166, 5.599], [-3.055, 3.055, 5.599], [-3.055, 6.11, 5.599], [-12.221, 12.221, 5.599], [0.0, 3.055, 5.599], [-9.166, 9.166, 7.687], [-9.166, 12.221, 7.687], [-6.111, 6.111, 7.687], [-6.111, 9.166, 7.687], [-3.055, 3.055, 7.687], [-3.055, 6.111, 7.687], [0.0, 0.0, 7.687], [0.0, 3.055, 7.687], [-7.638, 10.694, 7.687], [-10.694, 10.694, 7.687], [-4.583, 7.638, 7.687], [-7.638, 7.638, 7.687], [-1.528, 4.583, 7.687], [-4.583, 4.583, 7.687], [1.528, 1.528, 7.687], [-1.528, 1.528, 7.687], [-7.63, 10.686, 9.852], [-10.699, 10.699, 9.85], [-4.585, 7.64, 9.839], [-7.64, 7.639, 9.878], [-1.531, 4.586, 9.861], [-4.578, 4.577, 9.862], [1.531, 1.524, 9.88], [-1.522, 1.522, 9.841], [-9.159, 9.163, 9.836], [-9.17, 12.229, 9.836], [-6.113, 6.116, 9.833], [-6.11, 9.169, 9.831], [-3.056, 3.06, 9.834], [-3.052, 6.11, 9.834], [0.002, 0.002, 9.831], [0.005, 3.053, 9.833], [-9.175, 9.182, 12.025], [-9.15, 12.212, 12.019], [-6.103, 6.109, 11.989], [-6.101, 9.162, 12.179], [-3.039, 3.044, 12.074], [-3.065, 6.126, 12.084], [-0.002, 0.007, 12.19], [-0.001, 3.063, 11.991], [-7.641, 10.7, 11.912], [-10.686, 10.691, 11.909], [-4.578, 7.637, 11.885], [-7.638, 7.64, 11.979], [-1.524, 4.582, 11.938], [-4.584, 4.586, 11.943], [-10.693, 13.75, 11.982], [-1.529, 1.534, 11.888], [-2.956, 9.108, 13.997], [-3.496, 6.618, 14.071], [-4.655, 10.867, 14.56], [-5.394, 8.519, 14.169], [-6.365, 12.539, 14.029], [-7.041, 10.192, 14.383], [-8.181, 14.382, 14.355], [-8.878, 11.993, 14.023], [-9.851, 16.035, 14.198], [-10.555, 13.709, 14.563], [-11.745, 17.922, 14.06], [-12.306, 15.405, 13.999], [-13.394, 19.605, 14.522], [-14.036, 17.192, 14.51], [-5.01, 7.026, 16.168], [-2.637, 7.704, 16.36], [-6.703, 8.808, 16.464], [-4.328, 9.403, 16.391], [-8.516, 10.531, 16.274], [-6.108, 11.219, 16.438], [-10.207, 12.256, 16.432], [-7.839, 12.908, 16.258], [-12.019, 14.041, 16.397], [-9.557, 14.718, 16.463], [-13.722, 15.731, 16.354], [-11.345, 16.414, 16.179], [-15.469, 17.561, 16.463], [-13.03, 18.173, 16.462], [-3.985, 8.06, 18.46], [-4.64, 5.659, 18.46], [-5.731, 9.806, 18.46], [-6.386, 7.405, 18.46], [-7.477, 11.552, 18.46], [-8.132, 9.151, 18.46], [-9.223, 13.297, 18.46], [-9.878, 10.897, 18.46], [-10.969, 15.043, 18.46], [-11.624, 12.643, 18.46], [-12.715, 16.789, 18.46], [-13.369, 14.389, 18.46], [-14.461, 18.535, 18.46], [-15.115, 16.134, 18.46], [-2.967, 9.078, 20.516], [-3.622, 6.678, 20.516], [-4.713, 10.824, 20.516], [-5.367, 8.424, 20.516], [-6.459, 12.57, 20.516], [-7.113, 10.169, 20.516], [-8.204, 14.316, 20.516], [-8.859, 11.915, 20.516], [-9.95, 16.062, 20.516], [-10.605, 13.661, 20.516], [-11.696, 17.808, 20.516], [-12.351, 15.407, 20.516], [-13.442, 19.554, 20.516], [-14.097, 17.153, 20.516]]}, "structure_relaxed_by_DFT": {"cell_angstrom": [[3.055, 3.055, 0.0], [-12.221, 12.221, 0.0], [0.0, 0.0, 26.016]], "elements": ["C", "C", "C", "C", "C", "C", "C", "C", "Ti", "Ti", "Ti", "Ti", "Ti", "Ti", "Ti", "Ti", "C", "C", "C", "C", "C", "C", "C", "C", "Ti", "Ti", "Ti", "Ti", "Ti", "Ti", "Ti", "Ti", "C", "C", "C", "C", "C", "C", "C", "C", "Ti", "Ti", "Ti", "Ti", "Ti", "Ti", "Ti", "Ti", "C", "C", "C", "C", "C", "C", "C", "C", "Ti", "Ti", "Ti", "Ti", "Ti", "Ti", "Ti", "Ti", "Cu", "Cu", "Cu", "Cu", "Cu", "Cu", "Cu", "Cu", "Cu", "Cu", "Cu", "Cu", "Cu", "Cu", "Cu", "Cu", "Cu", "Cu", "Cu", "Cu", "Cu", "Cu", "Cu", "Cu", "Cu", "Cu", "Cu", "Cu", "Cu", "Cu", "Cu", "Cu", "Cu", "Cu", "Cu", "Cu", "Cu", "Cu", "Cu", "Cu", "Cu", "Cu", "Cu", "Cu", "Cu", "Cu", "Cu", "Cu", "Cu", "Cu", "Cu", "Cu", "Cu", "Cu", "Cu", "Cu"], "positions_angstrom": [[-7.638, 10.692, 5.5], [-7.638, 13.748, 5.5], [-4.583, 7.637, 5.5], [-4.583, 10.692, 5.5], [-1.527, 4.582, 5.5], [-1.527, 7.637, 5.5], [-10.693, 13.748, 5.5], [1.528, 4.582, 5.5], [-9.166, 9.166, 5.599], [-9.166, 12.221, 5.599], [-6.11, 6.11, 5.599], [-6.11, 9.166, 5.599], [-3.055, 3.055, 5.599], [-3.055, 6.11, 5.599], [-12.221, 12.221, 5.599], [0.0, 3.055, 5.599], [-9.166, 9.166, 7.687], [-9.166, 12.221, 7.687], [-6.111, 6.111, 7.687], [-6.111, 9.166, 7.687], [-3.055, 3.055, 7.687], [-3.055, 6.111, 7.687], [0.0, 0.0, 7.687], [0.0, 3.055, 7.687], [-7.638, 10.694, 7.687], [-10.694, 10.694, 7.687], [-4.583, 7.638, 7.687], [-7.638, 7.638, 7.687], [-1.528, 4.583, 7.687], [-4.583, 4.583, 7.687], [1.528, 1.528, 7.687], [-1.528, 1.528, 7.687], [-7.633, 10.686, 9.844], [-10.702, 10.699, 9.842], [-4.587, 7.639, 9.826], [-7.642, 7.638, 9.856], [-1.534, 4.587, 9.847], [-4.58, 4.577, 9.849], [1.527, 1.525, 9.859], [-1.526, 1.523, 9.828], [-9.162, 9.16, 9.824], [-9.173, 12.225, 9.824], [-6.114, 6.111, 9.818], [-6.113, 9.166, 9.807], [-3.061, 3.059, 9.815], [-3.052, 6.105, 9.813], [-0.001, -0.002, 9.805], [0.001, 3.051, 9.82], [-9.172, 9.172, 12.022], [-9.16, 12.215, 12.014], [-6.108, 6.106, 11.982], [-6.101, 9.156, 12.134], [-3.046, 3.046, 12.058], [-3.065, 6.121, 12.069], [-0.008, 0.007, 12.154], [-0.006, 3.059, 11.985], [-7.643, 10.693, 11.911], [-10.694, 10.688, 11.906], [-4.583, 7.632, 11.875], [-7.636, 7.628, 11.952], [-1.525, 4.576, 11.927], [-4.591, 4.586, 11.931], [-10.702, 13.75, 11.957], [-1.536, 1.528, 11.879], [-2.955, 9.121, 13.973], [-3.493, 6.632, 14.047], [-4.655, 10.89, 14.535], [-5.404, 8.556, 14.13], [-6.361, 12.554, 14.008], [-7.046, 10.221, 14.396], [-8.161, 14.387, 14.359], [-8.869, 12.003, 14.001], [-9.823, 16.032, 14.162], [-10.538, 13.716, 14.54], [-11.734, 17.928, 14.037], [-12.297, 15.41, 13.975], [-13.383, 19.61, 14.499], [-14.036, 17.207, 14.487], [-5.009, 7.031, 16.131], [-2.635, 7.705, 16.326], [-6.705, 8.807, 16.441], [-4.332, 9.408, 16.355], [-8.524, 10.53, 16.267], [-6.101, 11.216, 16.42], [-10.214, 12.265, 16.411], [-7.843, 12.905, 16.245], [-12.017, 14.04, 16.363], [-9.561, 14.719, 16.441], [-13.723, 15.736, 16.32], [-11.342, 16.416, 16.143], [-15.468, 17.56, 16.437], [-13.033, 18.176, 16.435], [-3.98, 8.061, 18.423], [-4.635, 5.66, 18.423], [-5.726, 9.807, 18.423], [-6.381, 7.406, 18.423], [-7.472, 11.553, 18.423], [-8.127, 9.152, 18.423], [-9.218, 13.298, 18.423], [-9.872, 10.898, 18.423], [-10.964, 15.044, 18.423], [-11.618, 12.644, 18.423], [-12.71, 16.79, 18.423], [-13.364, 14.39, 18.423], [-14.456, 18.536, 18.423], [-15.11, 16.136, 18.423], [-2.962, 9.079, 20.479], [-3.616, 6.679, 20.479], [-4.708, 10.825, 20.479], [-5.362, 8.425, 20.479], [-6.454, 12.571, 20.479], [-7.108, 10.17, 20.479], [-8.199, 14.317, 20.479], [-8.854, 11.916, 20.479], [-9.945, 16.063, 20.479], [-10.6, 13.662, 20.479], [-11.691, 17.809, 20.479], [-12.346, 15.408, 20.479], [-13.437, 19.555, 20.479], [-14.092, 17.154, 20.479]]}, "run_times": ["search of a film's placings with PET-MAD (120 atoms): 98 s on 16 vCPUs (AMD EPYC).", "r²SCAN+rVV10 relaxation of a slab, 5 runs (56 to 120 atoms): 66 to 1,015 s each on 16 vCPUs (AMD EPYC, Intel Xeon)."]}